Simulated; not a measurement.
{"formula": "BiSCl", "space_group": "Pnma", "property": "the gap and the moments in a hybrid functional", "method": {"name": "a hybrid functional, starting from the crystal as relaxed in r²SCAN+rVV10", "program": "dft", "settings": {"hybrid": "r2SCANh"}, "run_in": "r²SCANh", "as_run": ["The DFT code calculated the crystal as relaxed in r²SCAN+rVV10, with no atom moved, in r²SCANh, which has 10% exact exchange at every range, with the rest of exchange and correlation from r²SCAN."], "in_general": "Bands and any moments are made self-consistent in the hybrid from the ground state's magnetic order, with atoms held and without spin–orbit coupling. The less a crystal screens, the more exact exchange it needs. In our tests against 125 nonmagnetic solids' measured gaps, HSE06 was mostly nearer where PBE0 gave under 5 eV, which averaged 0.5 too wide. PBE0 was nearer above. Beyond 6.5 eV both fell short. The DFT code gives the levels and the moments, and our own scripts find the band edges among them.", "caveats": ["Spin–orbit coupling, which is left out, may narrow this gap. In our tests on 266 insulators with bismuth, pooled over methods from PBE and r²SCAN to hybrids and G₀W₀, it took 0.45 eV off the gap in the median, and up to 1.7."]}, "notes": ["The DFT code calculated the crystal as relaxed in r²SCAN+rVV10, with no atom moved, in r²SCANh, which has 10% exact exchange at every range, with the rest of exchange and correlation from r²SCAN."], "values": {"band_gap_by_r²SCANh_in_eV": 2.66}, "structure": {"cell": {"a": 7.815, "b": 3.99, "c": 9.898}, "sites": [["Bi", "4c", 0.1394, 0.25, 0.1342], ["S", "4c", 0.3225, 0.25, 0.451], ["Cl", "4c", 0.0175, 0.25, 0.6909]], "relaxed_in": "r²SCAN+rVV10", "starting_structure": "a measured one from the Crystallography Open Database"}, "notes_on_the_results": {"notes": ["Band gap (r²SCANh): 2.66 eV, indirect, from a point near k = (0, 0.19, 0) to Γ. The least direct gap is 2.75 eV, at Γ. Spin–orbit coupling, which is left out, may narrow this gap. In our tests on 266 insulators with bismuth, pooled over methods from PBE and r²SCAN to hybrids and G₀W₀, it took 0.45 eV off the gap in the median, and up to 1.7. r²SCAN+rVV10's own gap is 2.13 eV, and its least direct gap is 2.22 eV. Here k is in the reciprocal axes of the conventional cell."]}, "run_times": {"this_calculation": ["r²SCANh single point with band energies (12 atoms, 32 k-points, bands at 2 k-points): 33 s on 16 vCPUs (Intel Xeon)."]}}